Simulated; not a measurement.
{"formula": "BaSbAs", "space_group": "Amm2", "property": "optical response and colour of a metal", "method": {"name": "r²SCAN+rVV10", "program": "dft", "known_error": "In our tests on 21 metals, its reflectance near 633 nm missed the measured one by 4 percentage points in the median, but by 19 to 28 in copper, TiN and AuAl₂, and in an earlier test by 38 in VN."}, "notes": ["The spectrum is that of independent particles, without local fields or spin–orbit coupling. The free electrons' damping isn't calculated, but taken as 0.1 eV. The transitions between bands are smeared by 0.1 eV, and their lifetimes, which would smooth peaks and dips, are left out.", "A reflectance is a flat surface's at normal incidence, and the colour is that of its mirror reflection in daylight. They and ε are means over polarisations. The film is free-standing and has that mean ε, and the sunlight is AM1.5G. The sphere is far smaller than the wavelength, and a value for a range is a mean over photon energy.", "The lowest plasmon is taken as the first energy at which ε₁ rises through zero with an ε₂ under 2, or under 5 if that zero is sharp. The strongest peak of energy loss can lie far higher. Over 8 eV ε₁ often grazes zero, so the plasmon can be many eV wide, and another zero could have counted. Its energy hasn't been tested against measurement."], "caution": "The crystal's structure or ground state is in some doubt; see the notes after the results.", "values": {"unscreened_plasma_energy_of_free_electrons_eV": 2.8, "least_unscreened_plasma_energy_over_polarisations_eV": 0.81, "polarisation_of_plasmon_and_onset": "along c", "lowest_plasmon_eV": 12.05, "interband_onset_eV": null, "reflectance_percent": {"450 nm": 38, "550 nm": 46, "633 nm": 50, "650 nm": 51}, "permittivity_at_633_nm": {"ε1": -2.6, "ε2": 9.9}, "interband_ε2": {"0.5 eV": 38, "0.75 eV": 40, "1 eV": 19, "1.25 eV": 17, "1.5 eV": 21, "2 eV": 9.5, "3 eV": 6.5, "5 eV": 8.1}, "plasmonic_quality_−ε1/ε2_at_633_nm": 0.26, "colour_CIELAB": {"L*": 74, "a*": 0, "b*": 9, "C*": 9}, "sunlight_absorbed_by_an_opaque_piece_percent": 52, "daylight_through_a_10_nm_film_percent": 47, "width_of_hyperbolic_range_eV": 0.12, "absorption_of_a_small_sphere_in_water_um2_per_um3": {"400 to 700 nm": 20, "700 to 1350 nm": 4.3}, "mean_interband_ε2_from_800_to_2500_nm": 26}, "structure": {"cell": {"a": 4.474, "b": 19.541, "c": 4.405}, "sites": [["Ba", "4d", 0, 0.1479, 0], ["Sb", "2a", 0, 0, 0.4964], ["Sb", "2b", 0.5, 0, 0.068], ["As", "4e", 0.5, 0.2178, 0.5013]], "relaxed_in": "r²SCAN+rVV10", "starting_structure": "a calculated one from the Alexandria database"}, "ground_state": {"method": "r²SCAN+rVV10", "program": "dft", "energy_above_hull_meV_per_atom": 9, "magnetic_order": "none"}, "notes_on_the_results": {"notes": ["The free electrons' plasma energy is 2.80 eV (2.8 along a, 0.8 along b and 3.9 along c). The plasmon is given for light polarised along c, where the crystal conducts best. That polarisation's ε₁ first rises through zero at 1.18 eV, but with an ε₂ of 22 that is too damped to count as a plasmon. The lowest zero that is sharp, or has little loss, is the plasmon at 12.05 eV.", "Up to 8 eV, the mean ε₂ of the transitions between bands has a local peak of 8.8 at 4.2 eV. For light polarised along c, the ε₂ of the transitions between bands is already over 1 at 0.3 eV, the lowest energy that is looked at, so no onset is given. A clear window, in which it stays under 1 just above the plasmon, is looked for only where the plasmon lies under 5 eV.", "At 633 nm, by axis, ε is −8.6 + 9.0i along a, 7.7 + 2.8i along b and −6.8 + 18i along c. Depending on the polarisation, it reflects 66% along a, 24% along b and 60% along c, a contrast of 42 points.", "The absorption of a small sphere of it in water has no strong, clear peak between 0.5 and 5 eV, but rises to 58 μm² per μm³ by 5 eV. The sphere's plasmon needs ε₁ near −3.5 and a small ε₂.", "From 1.80 eV to 1.92 eV the crystal is hyperbolic: ε₁ is negative for one polarisation and positive for another, and in both larger in size than ε₂. The loss matters least at 1.84 eV, where ε is −11 + 11i along a, 7.8 + 3.2i along b and −8.2 + 20i along c. Its lower end is set by the negative ε₁, and just beyond it ε is −13 + 13i along a. Its upper end is set by the negative ε₁, and just beyond it ε is −9.3 + 9.3i along a.", "The remaining notes are on the crystal's structure and ground state.", "The crystal lies 9 meV per atom above another structure of this formula, one from Alexandria in space group P2_1/m."]}, "run_times": {"this_property": ["r²SCAN+rVV10 single point with independent-particle optics (6 atoms, 320 k-points, 160-point k-mesh for the optics, 103 bands, k·p interpolation between the k-points): 1.9 min on 4 vCPUs (AMD EPYC)."]}}